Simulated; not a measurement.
{"formula": "GaAlV2O6", "space_group": "R3", "property": "band gap and magnetic moments under pressure", "method": {"name": "r²SCAN+U (U = 1 eV on V), from cells of slightly less and more volume with the shape and atoms relaxed, at 0 K", "program": "dft", "known_error": "In our tests of r²SCAN on nine mostly stiff crystals without moments, the gap's dE/d ln V was on average 1.0 eV from the measured one and its dE/dP 7 meV per GPa, though a soft crystal's error per GPa can be many times that, and those tests say nothing of a magnet's slopes."}, "notes": ["The remaining notes are on the crystal's structure and ground state.", "In our tests on oxides, the gap in r²SCAN with a U missed measured ones by 0.5 eV on average, and was about as often too wide as too narrow.", "r²SCAN+U can choose the wrong magnetic order, or give one to a crystal that really has none."], "caution": "Some of these results are doubtful; see the notes after them.", "structure": {"cell": {"a": 4.989, "c": 13.447}, "sites": [["Ga", "3a", 0, 0, 0], ["Al", "3a", 0, 0, 0.4948], ["V", "3a", 0, 0, 0.2885], ["V", "3a", 0, 0, 0.7922], ["O", "9b", 0.0339, 0.3472, 0.5589], ["O", "9b", 0.0414, 0.678, 0.062]], "relaxed_in": "r²SCAN+U (U = 1 eV on V)", "starting_structure": "a calculated one from the Alexandria database"}, "values": {"gap_slope_with_pressure_meV_per_GPa": -2.9, "gap_slope_with_log_volume_eV": 0.65, "least_direct_gap_slope_with_log_volume_eV": 0.48, "log_moment_slope_with_log_volume": 0.1, "hydrostatic_bulk_modulus_GPa": 228}, "ground_state": {"method": "r²SCAN+U", "program": "dft", "energy_above_hull_meV_per_atom": 48, "band_gap_eV": 1.3, "magnetic_order": "ferromagnetic"}, "notes_on_the_results": {"notes": ["With 2% less and more volume (steps of 0.02 in ln V), and the shape and atoms relaxed, in the same magnetic order, the pressure changes by +4.76 and −4.37 GPa, which is a bulk modulus of 228 GPa. Each 1% of volume changes a by 0.30% and c by 0.41%.", "The r²SCAN+U gap changes by −14 meV when squeezed and by +12 meV when stretched, so dE/d ln V is 0.65 eV and dE/dP is −2.9 meV per GPa.", "The least direct gap changes by −10 meV when squeezed and by +9 meV when stretched, so its dE/d ln V is 0.48 eV and its dE/dP is −2.1 meV per GPa.", "The integral of the spin density's size, which is 0.42 μB per atom, changes by −0.20% when squeezed and by +0.21% when stretched, so d ln m/d ln V is 0.10. The net moment doesn't change.", "A slope of under 1 eV in the volume is within the method's error, so even its sign is unsure."]}, "run_times": {"this_property": ["r²SCAN+U relaxation in a fixed cell, 5 runs (10 atoms, 432 k-points, spin-polarised): from 14 s (2 steps) to 27 s (5 steps) on 16 vCPUs (AMD EPYC), summing to 97 s.", "r²SCAN+U single point with band energies, 3 runs (10 atoms, 432 k-points, bands at 43 k-points, spin-polarised): 8 to 12 s each on 16 vCPUs (AMD EPYC), summing to 28 s.", "Together these used 33 vCPU-minutes."]}}